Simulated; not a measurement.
{"formula": "LiNbO3", "space_group": "R-3", "property": "point defect", "of": {"defect": "Mg on Li's site"}, "method": {"name": "HSE06 supercell at one k-point, with the atoms held where r²SCAN left them after a search in PBEsol, and corrected for its size", "program": "VASP 6.6.1, with our DFT code for the band gap and the permittivities, and pydefect 0.10.1 for the correction", "known_error": "Twenty donors' levels were 0.13 eV from measured ones on average, but the eight deeper than 0.1 eV were 0.3 off and the worst 1.2."}, "notes": ["Charges from +1 to −1 were calculated, in a supercell of 80 atoms whose images lie 10.4 Å apart. There, at one mean-value k-point, away from Γ, VASP relaxed eleven defect structures with PBEsol, and then, with r²SCAN, the best at each charge that the defect held. A relaxation stops, often at its first step in the second functional, once it is predicted to gain under 4 meV more in the first or 8 meV in the second, and that gain is counted. One that runs out of steps may have up to 50 meV left. The size correction (after Kumagai and Oba) uses a static permittivity of 11 to 27 by axis.", "This Mg has its usual valence at a charge of +1, so at −1 the last electrons may be trapped on the host's atoms beside it, or lie in its own 3s shell. Only the nearest neighbours are listed, so longer bonds may be left out.", "In such a compound of Nb, HSE06's gap may be too wide as well as too narrow, and the levels' depths err with it.", "The remaining notes are on the crystal's structure and ground state.", "A real form can lie above another if it is made at high pressure or temperature. DFT can also misrank two forms, as r²SCAN puts rutile above anatase, and hcp Co above bcc.", "In a wide-gap oxide of Ti, V, Nb, Ta, Mo or W, the gap in r²SCAN is typically 0 to 15% below the measured edge of absorption, by our tests."], "caution": "Some of these results are doubtful; see the notes after them.", "structure": {"cell": {"a": 5.209, "c": 14.218}, "sites": [["Li", "6c", 0, 0, 0.1432], ["Nb", "6c", 0, 0, 0.3562], ["O", "18f", 0.0289, 0.3173, 0.2556]], "relaxed_in": "r²SCAN", "starting_structure": "a measured one from the Crystallography Open Database"}, "values": {"host_band_gap_eV": 5.5, "stable_charges": null, "transition_levels": [{"charges": "+1/-1", "above_valence_band_eV": null, "below_conduction_band_eV": null}]}, "ground_state": {"method": "r²SCAN", "program": "our DFT code", "energy_above_hull_meV_per_atom": 31, "magnetic_order": "none"}, "notes_on_the_results": {"notes": ["VASP then ran HSE06 on three of the defect's structures and on the perfect cell, with the atoms held. Those are the states that were stable in r²SCAN or might become so, and the hybrid hasn't tested any other charge. The valence-band top is the perfect cell's highest level, moved by r²SCAN's step from its k-point to the true top, and the gap of 5.5 eV is HSE06's by our DFT code.", "The study in r²SCAN has these doubts. At a charge of −1, but for the move of the conduction-band bottom to HSE06's, electrons are bound hardly more deeply than in the perfect crystal, if at all, and may lie on the host. So that charge isn't counted. Whether a charge more negative than +1 is stable isn't known, since that turns on an energy that this method can't give. The hybrid ran only on its structures, so a level beside a charge of −1 isn't settled here either.", "As the Fermi level rises through the gap, the defect's charge seems to go from +1 to −1. (+1/−1) isn't settled, and came out 4.61 eV above the valence-band top and 0.88 eV below the conduction-band bottom. It takes more than one electron at once, but there the charge 0 lies 0.09 eV higher, so near that a negative U isn't shown.", "Counting from the valence-band top, the study from r²SCAN's energies, in the same gap, has (+1/−1) at 4.62 eV. Not all of that study's levels are settled.", "At a charge of +1, it has 6 O at 2.07 to 2.16 Å, where Li had 6 O at 2.14 to 2.25 Å. At a charge of −1, it has 6 O at 2.04 to 2.15 Å, where Li had 6 O at 2.14 to 2.25 Å.", "The remaining notes are on the crystal's structure and ground state.", "The crystal lies 31 meV per atom above another structure of this formula, a measured one (COD 2101175) in space group R3c."]}, "run_times": {"this_property": ["Our DFT code, r²SCAN single point (10 atoms, 98 k-points): 4 s on 4 vCPUs (AMD EPYC).", "Our DFT code, HSE06 single point with band energies (10 atoms, 4×4×4 k-mesh, bands at 3 k-points): 20 s on 16 vCPUs (AMD EPYC).", "Our DFT code, r²SCAN single point with band energies (10 atoms, 196 k-points, bands at 4 k-points): 6 s on 4 vCPUs (AMD EPYC).", "Our DFT code, r²SCAN DFPT Γ-point phonons, permittivity and Born charges with their ground state (10 atoms, 98 k-points, further k-points of its own for the field's response): 13 s on 16 vCPUs (AMD EPYC).", "pydefect, finite-size charge corrections, 12 runs: 2 to 4 s each on 4 vCPUs, summing to 33 s.", "Its runs, timed or not, include those on the perfect crystal, and the semilocal search for the defect's structures."]}}